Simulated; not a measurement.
{"formula": "La3Ga5ZrO14", "space_group": "P321", "property": "Seebeck coefficient against doping and temperature", "of": {"carriers": "electrons"}, "method": {"name": "Boltzmann equation at a constant relaxation time, on r²SCAN's bands with spin–orbit coupling", "program": "The DFT code and BoltzTraP2 26.3.1", "known_error": "In our only tests with gaps over 1 eV in r²SCAN, on three oxides and TiCoSb, whose gaps reach 2.2 eV, it fell short of all 14 measured coefficients, typically by a third."}, "notes": ["BoltzTraP2 interpolated the bands from 85 k-points that symmetry leaves distinct, and misses further points near the edges by about 3 meV.", "Each mass is that of one parabolic band with as many electrons and the same conductivity or Seebeck coefficient.", "The values without an axis are for grains of all orientations side by side.", "While one sign of carrier conducts, the coefficient depends on how the relaxation time changes with energy, and not on its length. The second set of values has scattering in proportion to the density of states, which in doped crystals missed measurements by more, nearly always falling short, and sometimes had the wrong sign.", "The highest power factor is sought among the dopings of 10¹⁷ to 10²¹ per cm³ that give the coefficient the carriers' own sign, and leave the Fermi level within 0.5 eV of the gap.", "Doping only moves the Fermi level in the static crystal's bands, which is crude at 10²¹ per cm³. Phonon drag and polarons are left out, and whether the crystal can be so doped or so heated isn't calculated.", "The remaining notes are on the crystal's structure and ground state.", "The gap in r²SCAN is typically 20 to 30% too narrow, by our tests."], "caution": "Some of these results are doubtful; see the notes after them.", "structure": {"cell": {"a": 8.301, "c": 5.168}, "sites": [["La", "3e", 0.4267, 0, 0], ["Ga", "2d", "1/3", "2/3", 0.469], ["Ga", "3f", 0.7529, 0, 0.5], ["Zr", "1a", 0, 0, 0], ["O", "2d", "1/3", "2/3", 0.818], ["O", "6g", 0.083, 0.2295, 0.7551], ["O", "6g", 0.1467, 0.6875, 0.3032]], "relaxed_in": "r²SCAN", "starting_structure": "a calculated one from the Materials Project"}, "values": {"net_doping_per_cm3": [1e+18, 1e+19, 1e+20, 1e+21], "seebeck_coefficient_microvolt_per_K": {"300 K": [-396, -206, -66, null], "600 K": [-487, -292, -120, null], "900 K": [-541, -344, -161, null]}, "seebeck_coefficient_with_scattering_by_density_of_states_microvolt_per_K": {"300 K": [-345, -161, -38, null], "600 K": [-434, -240, -76, null], "900 K": [-484, -288, -108, null]}, "seebeck_coefficient_by_axis_microvolt_per_K": {"a": {"300 K": [-396, -206, -65, null], "600 K": [-486, -290, -118, null], "900 K": [-537, -340, -156, null]}, "c": {"300 K": [-397, -207, -67, null], "600 K": [-489, -294, -123, null], "900 K": [-546, -349, -168, null]}}, "conductivity_over_relaxation_time_1e18_per_ohm_m_s": {"300 K": [0.059, 0.58, 5.3, null], "600 K": [0.055, 0.55, 5.1, null], "900 K": [0.051, 0.51, 4.8, null]}, "conductivity_over_relaxation_time_by_axis_1e18_per_ohm_m_s": {"a": {"300 K": [0.052, 0.52, 4.7, null], "600 K": [0.049, 0.49, 4.5, null], "900 K": [0.045, 0.45, 4.1, null]}, "c": {"300 K": [0.071, 0.7, 6.6, null], "600 K": [0.067, 0.67, 6.3, null], "900 K": [0.064, 0.63, 6.0, null]}}, "fermi_level_above_the_conduction_band_bottom_eV": {"300 K": [-0.05, 0.02, 0.15, null], "600 K": [-0.16, -0.04, 0.14, null], "900 K": [-0.3, -0.11, 0.11, null]}, "conductivity_mass_in_electron_masses": {"300 K": [0.48, 0.49, 0.53, null], "600 K": [0.51, 0.51, 0.55, null], "900 K": [0.55, 0.55, 0.59, null]}, "seebeck_mass_in_electron_masses": {"300 K": [0.47, 0.47, 0.48, null], "600 K": [0.48, 0.48, 0.49, null], "900 K": [0.48, 0.48, 0.49, null]}, "highest_power_factor_over_relaxation_time_1e10_W_per_m_K2_s": {"300 K": 2.8, "600 K": 7.5, "900 K": 12}, "doping_at_that_power_factor_per_cm3": {"300 K": 3e+19, "600 K": 7e+19, "900 K": 1e+20}, "seebeck_coefficient_at_that_power_factor_microvolt_per_K": {"300 K": -137, "600 K": -140, "900 K": -153}, "gap_of_these_bands_eV": 4.51}, "ground_state": {"method": "r²SCAN", "program": "dft", "energy_above_hull_meV_per_atom": 4, "magnetic_order": "none"}, "notes_on_the_results": {"notes": ["The bands have a gap of 4.51 eV, against a gap of 4.52 eV without spin–orbit coupling. r²SCAN puts empty f bands too low and filled ones too high, so these results would be unreliable if the narrow f bands of La lay near a band edge, which this calculation doesn't tell.", "Within 0.3 eV of their bottom, the conduction bands have minima at Γ (one valley).", "A null Seebeck coefficient at one doping is where the Fermi level would lie over 0.5 eV beyond the gap, which wasn't calculated."]}, "run_times": {"this_property": ["r²SCAN+SOC single point with band energies, 3 runs (23 atoms, 36 k-points): from 38 s (bands at 19 k-points) to 2.3 min (bands at 76 k-points) on 16 vCPUs (Intel Xeon), summing to 3.7 min.", "BoltzTraP2, band interpolation and Boltzmann transport (23 atoms, 56 bands, 85 irreducible k-points): 13 s on 4 vCPUs (Intel Xeon).", "BoltzTraP2, band interpolation and search for valleys (23 atoms, 56 bands, 85 irreducible k-points): 2 s on 4 vCPUs (Intel Xeon).", "Together these used 60 vCPU-minutes."]}}